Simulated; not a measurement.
{"formula": "Ca7Mg2N6", "space_group": "C2/m", "property": "phonon spectrum", "method": {"name": "harmonic phonons by finite displacements in r²SCAN", "program": "The DFT code for the forces and phonopy 4.13 for the interpolation, with our own scripts for the force constants and sums", "known_error": "In our tests of r²SCAN on insulators without moments, the highest optical frequency at Γ, without any longitudinal shift, was typically 1.3% from the measured one (91 crystals) and the entropy at 298 K 1.2% (62), with nine in ten within about 6 and 4%, but one soft polar mode was 30% too low."}, "notes": ["The force constants are from frozen waves at 6 distinct wavevectors, on a superlattice that is at least 12 Å across.", "The LO–TO splitting is from Born charges and ε∞ found by perturbation theory with r²SCAN.", "The optical frequencies at Γ are without the shift of the longitudinal modes.", "The sums over the modes are given whether or not the crystal survives to each temperature, and leave out anharmonicity and thermal expansion.", "An instability between the calculated wavevectors could be missed, as could a weak one to a uniform strain.", "The Debye temperature is that of a Debye spectrum with the same mean frequency, and can lie far from the usual one, which rests on the sound waves.", "The dispersion's lines are in the reciprocal axes of the conventional cell, and run from Γ up to the wave that doubles the primitive cell. A point with * is interpolated, which is least sure for the lowest branches, and can make a real mode imaginary. At ζ = 0 the longitudinal modes have their shift for that direction.", "Wavevectors q are in the reciprocal axes of the conventional cell. After ≡ comes the shortest equivalent one.", "The remaining notes are on the crystal's structure and ground state.", "The gap in r²SCAN is typically 20 to 30% too narrow, by our tests."], "values": {"has_imaginary_modes": false, "highest_frequency_cm-1": 569, "optical_frequencies_at_gamma_cm-1": [78, 82, 104, 150, 160, 175, 176, 190, 192, 201, 213, 222, 238, 250, 253, 257, 275, 275, 281, 285, 301, 313, 318, 333, 339, 354, 364, 365, 368, 377, 378, 380, 390, 426, 431, 432, 445, 466, 467, 470, 476, 530], "highest_longitudinal_frequency_at_gamma_cm-1": 569, "frequencies_at_zone_boundary_cm-1": {"q = (1, 0, 1/2) ≡ (0, 1, 1/2)": [35, 60, 68, 119, 140, 145, 160, 168, 174, 175, 176, 183, 197, 213, 224, 235, 238, 254, 262, 264, 267, 279, 292, 298, 303, 312, 327, 329, 336, 352, 360, 365, 370, 374, 388, 391, 411, 416, 447, 448, 475, 509, 529, 533, 552], "q = (1, 0, 0) ≡ (0, 1, 0)": [39, 73, 82, 93, 133, 137, 147, 161, 165, 179, 192, 192, 204, 228, 230, 232, 233, 240, 261, 264, 266, 289, 291, 292, 307, 326, 335, 340, 343, 356, 364, 374, 375, 376, 383, 393, 396, 402, 447, 453, 467, 501, 503, 545, 557], "q = (1/2, 1/2, 1/2)": [55, 78, 96, 106, 109, 120, 125, 152, 168, 175, 183, 183, 193, 204, 208, 208, 228, 243, 256, 258, 274, 274, 290, 296, 319, 322, 325, 335, 348, 348, 358, 372, 379, 381, 383, 397, 416, 435, 437, 475, 483, 506, 510, 535, 542], "q = (0, 0, 1/2)": [72, 75, 104, 110, 117, 117, 118, 166, 169, 172, 179, 188, 199, 202, 203, 210, 227, 248, 258, 260, 275, 284, 285, 310, 314, 330, 330, 342, 350, 361, 372, 372, 381, 396, 397, 406, 422, 431, 438, 446, 465, 487, 497, 536, 549], "q = (1/2, 1/2, 0)": [73, 86, 100, 116, 121, 134, 149, 160, 166, 173, 180, 191, 199, 204, 205, 216, 228, 228, 246, 246, 250, 264, 289, 303, 316, 321, 335, 336, 356, 362, 367, 369, 379, 396, 398, 409, 411, 440, 443, 460, 461, 508, 519, 528, 536]}, "dispersion_cm-1": {"(ζ, 0, 0)": {"ζ = 0": [0, 0, 0, 82, 90, 104, 150, 160, 175, 176, 192, 199, 201, 213, 222, 238, 250, 255, 257, 275, 275, 281, 285, 301, 313, 333, 339, 343, 354, 365, 368, 375, 377, 378, 382, 425, 431, 432, 445, 466, 467, 470, 476, 530, 543], "ζ = 1/2*": [81, 88, 100, 116, 130, 131, 137, 145, 167, 172, 193, 198, 201, 205, 208, 212, 213, 232, 243, 246, 255, 276, 290, 293, 310, 326, 336, 342, 355, 360, 365, 369, 379, 396, 396, 408, 419, 432, 447, 459, 461, 512, 520, 526, 536], "ζ = 1": [39, 73, 82, 93, 133, 137, 147, 161, 165, 179, 192, 192, 204, 228, 230, 232, 233, 240, 261, 264, 266, 289, 291, 292, 307, 326, 335, 340, 343, 356, 364, 374, 375, 376, 383, 393, 396, 402, 447, 453, 467, 501, 503, 545, 557]}, "(0, ζ, 0)": {"ζ = 0": [0, 0, 0, 78, 104, 105, 150, 160, 175, 176, 190, 192, 201, 222, 225, 238, 250, 253, 257, 275, 275, 281, 285, 301, 317, 318, 339, 354, 358, 364, 365, 368, 377, 378, 380, 390, 426, 431, 445, 465, 467, 470, 476, 530, 569], "ζ = 1/2*": [39, 63, 72, 89, 97, 103, 151, 155, 175, 186, 196, 199, 208, 213, 225, 231, 241, 252, 255, 261, 278, 281, 296, 301, 310, 320, 337, 347, 349, 357, 365, 372, 374, 377, 383, 397, 410, 411, 449, 452, 464, 493, 496, 533, 566], "ζ = 1": [39, 73, 82, 93, 133, 137, 147, 161, 165, 179, 192, 192, 204, 228, 230, 232, 233, 240, 261, 264, 266, 289, 291, 292, 307, 326, 335, 340, 343, 356, 364, 374, 375, 376, 383, 393, 396, 402, 447, 453, 467, 501, 503, 545, 557]}, "(0, 0, ζ)": {"ζ = 0": [0, 0, 0, 82, 84, 104, 154, 160, 175, 176, 192, 201, 201, 213, 226, 238, 250, 254, 257, 275, 275, 285, 285, 301, 313, 319, 333, 339, 354, 365, 368, 375, 377, 378, 389, 416, 431, 432, 445, 462, 466, 470, 476, 530, 553], "ζ = 1/4*": [56, 63, 71, 75, 101, 112, 145, 148, 175, 176, 184, 190, 203, 208, 223, 236, 242, 247, 251, 266, 272, 278, 286, 311, 316, 323, 336, 338, 352, 361, 371, 375, 378, 387, 397, 407, 423, 432, 441, 451, 471, 478, 488, 532, 551], "ζ = 1/2": [72, 75, 104, 110, 117, 117, 118, 166, 169, 172, 179, 188, 199, 202, 203, 210, 227, 248, 258, 260, 275, 284, 285, 310, 314, 330, 330, 342, 350, 361, 372, 372, 381, 396, 397, 406, 422, 431, 438, 446, 465, 487, 497, 536, 549]}}, "density_of_states": {"bin_width_cm-1": 40, "percent_of_modes": [0, 4, 6, 7, 11, 10, 10, 7, 12, 12, 6, 6, 5, 5, 0]}, "mean_frequency_cm-1": 292, "mean_frequency_by_element_cm-1": {"Ca": 211, "Mg": 317, "N": 378}, "debye_temperature_of_the_mean_frequency_K": 560, "widest_gap_cm-1": 0, "zero_point_energy_meV_per_atom": 54.3, "vibrational_free_energy_meV_per_atom": {"50 K": 54, "100 K": 52, "200 K": 42, "298 K": 24, "600 K": -71, "1000 K": -255}, "vibrational_entropy_J_per_K_mol_atoms": {"50 K": 1.3, "100 K": 5.1, "200 K": 14.2, "298 K": 21.8, "600 K": 37.6, "1000 K": 50.0}, "isochoric_heat_capacity_J_per_K_mol_atoms": {"50 K": 2.9, "100 K": 8.8, "200 K": 17.2, "298 K": 20.8, "600 K": 23.8, "1000 K": 24.5}, "isochoric_specific_heat_at_298_K_J_per_g_K": 0.755, "mean_on_site_force_constant_N_per_m": {"Ca": 126, "Mg": 161, "N": 129}, "rms_displacement_along_one_axis_at_298_K_Å": {"Ca": 0.1, "Mg": 0.084, "N": 0.097}, "rms_displacement_along_one_axis_at_0_K_Å": {"Ca": 0.051, "Mg": 0.052, "N": 0.062}, "rms_displacement_by_axis_at_298_K_Å": {"Ca": {"a": 0.104, "b": 0.096, "c": 0.102}, "Mg": {"a": 0.081, "b": 0.083, "c": 0.089}, "N": {"a": 0.096, "b": 0.098, "c": 0.099}}}, "structure": {"cell": {"a": 6.076, "b": 12.546, "c": 6.393, "beta": 94.23}, "sites": [["Ca", "2a", 0, 0, 0], ["Ca", "4h", 0, 0.123, 0.5], ["Ca", "8j", 0.1515, 0.328, 0.8261], ["Mg", "4i", 0.3786, 0, 0.6721], ["N", "4i", 0.2568, 0, 0.3416], ["N", "8j", 0.2412, 0.3554, 0.1966]], "relaxed_in": "r²SCAN", "starting_structure": "a calculated one from the Alexandria database"}, "ground_state": {"method": "r²SCAN", "program": "dft", "energy_above_hull_meV_per_atom": 81, "magnetic_order": "none"}, "notes_on_the_results": {"notes": ["The zone's boundary is listed only where a wave doubles the cell. The softest mode there has 83% of its kinetic energy on Ca and 17% on N. Ca moves furthest.", "The spectrum has no gap wider than 6 cm⁻¹."]}, "run_times": {"this_property": ["r²SCAN single point, 117 runs: from 10 s (15 atoms, 128 k-points) to 78 s (30 atoms, 64 k-points) on 16 vCPUs, summing to 49 min.", "r²SCAN DFPT permittivity and Born charges with their ground state (15 atoms, 81 k-points, further k-points of its own for the field's response): 55 s on 16 vCPUs (AMD EPYC).", "phonopy, phonon spectrum and thermal properties from given force constants (15 atoms): 20 s on 4 vCPUs (Intel Xeon).", "phonopy, phonon density of states from given force constants (15 atoms): 8 s on 4 vCPUs (Intel Xeon).", "phonopy, phonon dispersion from given force constants (15 atoms): 1 s on 4 vCPUs (Intel Xeon).", "Together these used 13 vCPU-hours."]}}